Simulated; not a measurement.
{"formula": "SrMoO4", "space_group": "I4_1/a", "property": "relaxed structure and ground state", "method": {"name": "PBE+D3", "program": "dft", "in_general": "The crystal is relaxed with density functional theory in a plane-wave PAW code, using PBE+D3, with spin. That is PBE, a GGA functional, with the D3(BJ) correction for dispersion forces. DFT starts from a learned potential's guess (PET-MAD or PET-OMat) where that lies near the starting structure, and from the starting structure too where the guess goes far. A few collinear magnetic orders are tried wherever a moment survives, and the relaxation keeps the starting symmetry unless such an order lowers it. All this is at 0 K, for perfectly ordered crystals, without zero-point energy, spin–orbit coupling or a Hubbard U."}, "structure": {"origin_choice": 2, "cell": {"a": 5.416, "c": 12.041}, "sites": [["Sr", "4a", 0, 0.25, 0.125], ["Mo", "4b", 0, 0.25, 0.625], ["O", "16f", 0.137, 0.0119, 0.7064]], "relaxed_in": "PBE+D3", "starting_structure": "a measured one from the Crystallography Open Database", "before_relaxation": {"space_group": "I4_1/a", "origin_choice": 2, "cell": {"a": 5.395, "c": 12.026}, "sites": [["Sr", "4a", 0, 0.25, 0.125], ["Mo", "4b", 0, 0.25, 0.625], ["O", "16f", 0.1354, 0.0127, 0.7067]]}}, "values": {"volume_Å3_per_atom": 14.72, "density_g_per_cm3": 4.66, "formation_energy_eV_per_atom": -2.604, "band_gap_eV": 3.71, "least_direct_gap_eV": 3.71, "magnetic_order": "none"}, "measured": ["Measured at an unlisted temperature: a = 5.395 Å and c = 12.026 Å (Bernuy-Lopez et al., Chemistry of Materials, 2007; COD 4001303). The relaxed volume is 0.9% larger. In the measured cell, the relaxed fractional coordinates put every atom within 0.01 Å of its measured place."], "notes_on_the_results": {"notes": ["Relaxed SrMoO₄: space group I4_1/a, 12 atoms in the primitive cell, 14.72 Å³ per atom, 4.66 g/cm³", "Neighbours: Sr has 8 O (4 at 2.58 and 4 at 2.61 Å) [SrO₈ triangular dodecahedron]. Mo has 4 O at 1.78 Å [MoO₄ tetrahedron]. O has 1 Mo at 1.78 Å and 2 Sr at 2.58 and 2.61 Å. The shortest Sr–Mo distance is 3.83 Å.", "Formation energy: −2.604 eV per atom, from fcc Sr (space group Fm-3m), bcc Mo (space group Im-3m) and O₂ molecules.", "Magnetism: no moments survive from a start with parallel spins.", "Band gap (PBE+D3): 3.71 eV, direct, at Γ."]}, "run_times": {"this_calculation": ["PBE+D3 single point, 2 runs (12 atoms): 4 s (200 k-points) and 6 s (75 k-points, spin-polarised) on 4 vCPUs (Intel Xeon).", "PBE+D3 relaxation (12 atoms, 75 k-points, 5 steps): 9 s on 4 vCPUs (Intel Xeon).", "PBE+D3 single point with band energies, 2 runs (12 atoms, 75 k-points): 2 s (bands at 3 k-points) and 5 s (bands at 49 k-points) on 4 vCPUs (Intel Xeon).", "s-dftd3, D3 dispersion energies at several volumes (12 atoms): 1 s on 4 vCPUs (AMD EPYC).", "Together these used 1.8 vCPU-minutes."]}}